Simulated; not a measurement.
{"formula": "RbYBe2Br8", "space_group": "R-3", "property": "refractive index and optical absorption", "method": {"name": "r²SCAN+rVV10 by independent particles, moved to HSE06's gap, without excitons, local fields, phonons or spin–orbit coupling", "program": "dft", "known_error": "In our tests on 54 crystals with direct gaps over 1.2 eV, it missed the refractive index measured below the gap by 3% on average, while Abbe numbers were about a quarter too high, and absorption near the edge was often only half the measured."}, "notes": ["The onsets rest on HSE06's gap, which is too narrow in such halides, and leave out excitons, which lower a real edge and so take back part of that error. In our tests on five, that gap lay from 1.5 eV under the measured edge of absorption to 0.3 above it.", "Coordinates of k are in the reciprocal axes of the conventional cell.", "The remaining notes are on the crystal's structure and ground state.", "The gap of a halide in r²SCAN+rVV10 is typically 25 to 35% too narrow, by our tests."], "values": {"refractive_index_at_long_wavelengths": 1.85, "electronic_permittivity": 3.4, "refractive_index_at_589_nm": 1.88, "refractive_index_at_589_nm_by_polarisation": {"across c": 1.88, "along c": 1.89}, "birefringence_at_long_wavelengths": 0.008, "birefringence_at_589_nm": 0.01, "abbe_number": 31, "onset_of_direct_absorption_at_1_per_μm_eV": 4.38, "onset_above_band_gap_eV": 0.06, "onset_of_direct_absorption_at_10_per_μm_eV": 5.1, "direct_absorption_at_589_nm_per_μm": 0, "efficiency_of_an_ideal_solar_cell_0.5_μm_thick_by_direct_absorption_percent": 0.0}, "structure": {"cell": {"a": 6.513, "c": 28.314}, "sites": [["Rb", "3a", 0, 0, 0], ["Y", "3b", 0, 0, 0.5], ["Be", "6c", 0, 0, 0.2522], ["Br", "6c", 0, 0, 0.3259], ["Br", "18f", 0.0108, 0.3261, 0.7753]], "relaxed_in": "r²SCAN+rVV10", "starting_structure": "a calculated one from the Alexandria database"}, "ground_state": {"method": "r²SCAN+rVV10", "program": "dft", "energy_above_hull_meV_per_atom": 33, "magnetic_order": "none"}, "notes_on_the_results": {"notes": ["Every transition is moved up by 0.78 eV, which makes the least direct gap 4.36 eV, as in HSE06. The band gap in HSE06 is 4.32 eV, and without phonons nothing is absorbed between the two.", "The transition across r²SCAN+rVV10's least direct gap, at a point near k = (0.3, 0.35, 0.24), is weak: its Kane energy 2|p|²/m is 0.02 eV, as a mean over polarisations. The first transition at that point whose mean Kane energy is 1 eV or more lies 1.71 eV higher.", "The polarisations' onsets lie close together: their spread, from where one reaches 1 per μm to where all do, is 0.01 eV.", "Up to 11 eV, the mean ε₂, smoothed by 0.1 eV, has peaks of 2.5 at 5.7 eV, 4.3 at 7.7 eV and 5.3 at 9.4 eV."]}, "run_times": {"this_property": ["HSE06 single point with band energies (12 atoms, 25 k-points, bands at 5 k-points): 17 s on 16 vCPUs (Intel Xeon).", "r²SCAN+rVV10 single point with independent-particle optics (12 atoms, 49 k-points, 107 bands, k·p interpolation between the k-points): 47 s on 4 vCPUs (Intel Xeon).", "r²SCAN+rVV10 single point with independent-particle optics (12 atoms, 49 k-points, 1 k-point for the optics, 36 empty bands): 36 s on 4 vCPUs (Intel Xeon).", "Together these used 10 vCPU-minutes."]}}